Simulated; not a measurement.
{"film": "amorphous In₂O₃", "defect": "one added H", "method": "Plane-wave PAW DFT in VASP 6.6.1, with the potentials In_d, Ga_d_GW, Zn, O and H, at 450 eV, in a periodic amorphous cell of about 72 metal atoms, made self-consistent at the one k-point (¼, ¼, ¼). Each run begins with a rough one in PBEsol, which in a charged cell gives a BRMIX warning, as it starts from neutral atoms. Every run is a single point at a structure that r²SCAN relaxed in our DFT code, in a cell that a learned potential had quenched. A defect's structure is a minimum from a search about one site. It needn't be the lowest there, nor its charge the stable one. The cell has one defect for about 100 O, and a uniform background cancels any charge. Its O are matched to the perfect film's by the least movement, which also names any vacant site, and a distance from the defect is from the nearest of that site and its H. The O K edge is the absorption of X-rays by one O's 1s electron, in the dipole approximation, as the mean of three polarisations. The cell is made self-consistent, without spin, with a whole 1s electron or half of one taken from that O and from the cell, in the meta-GGA r²SCAN or LAK. With that density held, the empty levels are found at four special k-points. A line's energy is its level, plus the cost in total energy of the whole hole in the same functional, plus one constant for each method, which puts crystalline ZnO's highest peak at 537.6 eV, the median of seven published spectra, which span 1.1 eV. Lines are Gaussians, 1 eV wide at half height, and there are no vibrations or excitations of a second electron. Everything is for 528 to 548 eV. The edge is where the cross-section first reaches 0.25 Mb, the mean energy is weighted by it, and a peak is a maximum that stands out by 3% of the highest. An initial-state shift is the depth of r²SCAN's 1s level with no hole, less the mean in the perfect cell. For that, the levels of the half of the atoms that lie furthest from the defect are aligned with the perfect cell's. The O is the hydroxyl's, or at a vacancy the one within 4 Å whose level the vacancy changes most, up or down. It's compared with the O at the same site of the perfect film. A film's spectrum would be the mean over all its O. The initial-state shifts aren't corrected for the charged defect's periodic images or background. In, Ga and Zn count as bonded to O within 2.65, 2.35 and 2.5 Å, and to H within 2.45, 2.2 and 2.25, and H to O within 1.3.", "film's_making": "The film is modelled by 7 cubic, periodic and stoichiometric cells of 180 atoms, with no surface and no hydrogen of their own. A learned potential cooled each from a melt, at 30 K/ps from 1,900 to 700 K, at no pressure. Most compositions were cooled more slowly, but those like this one then tend to crystallise. 5 more of this film's cells were dropped for beginning to crystallise. r²SCAN relaxed the cells to zero pressure, though a cube keeps a shear stress of about 1 GPa, and aged them: it put a vacancy (neutral, and +2) or a proton at each O, or a hydride beside each metal atom, relaxed, undid that and relaxed again, and kept any form that was over 0.04 eV lower with no O–O or metal–metal bond. A wider search can still find lower ones. A sputtered or ALD film isn't made so, and its structure may differ.", "known_errors": "At three sites in r²SCAN with a whole hole, a 3×3×3 mesh in place of the four k-points changed the cross-section by 1% on average, and moved the edge and peaks by at most 0.1 eV, though a faint peak can come or go. No larger cell was tried, and no second code has repeated a spectrum.", "lab_check": "Six measured peaks of crystalline β-Ga₂O₃, In₂O₃ and Mg(OH)₂ were compared with our nearest ones. On the scale that we had fixed beforehand, from the highest peaks of ZnO and MgO, r²SCAN's with a whole hole were 1.0 eV off on average, or 30% of the peaks' spacing, which misses our bar of 15%. That matched different peaks of MgO, so after seeing the spectra we set the scale here on ZnO alone. On it the miss is 0.5 eV (15%) with a whole hole in either functional, which is no fresh test. Half a hole does as well on the oxides, but gives no separate first peak in the hydroxide. The heights weren't checked, and we found no measured spectrum of a film like these or of a defect.", "series": "O K edges: added H atoms in amorphous In₂O₃", "cell": {"name": "cell 1, site 90", "atoms_with_no_defect": "In72 O108", "side_Å": 13.46, "film's_density_g/cm³": 6.77}, "charge": "+1", "hydrogen_is": "a hydroxyl", "atoms_within_4_Å_of_the_defect_or_described_below,_by_their_numbers_in_this_cell,_xyz_in_Å": "H 180: 0.00 0.00 0.00; O 179: -0.53 0.45 0.78; O 90: 0.63 -0.65 -1.09; In 60: -0.99 0.00 -2.32; In 0: 0.60 -0.24 2.50; In 46: 0.56 -2.67 -0.10; In 14: -2.62 0.66 0.39; In 51: -0.23 2.63 0.75; O 123: -0.18 -2.11 1.79; O 150: 1.44 2.35 -0.39; O 151: -1.76 1.79 -1.30; In 33: 2.08 0.83 -1.77; O 111: 1.18 1.84 2.28; O 129: 2.71 -0.47 1.86; O 93: -2.79 -0.94 -1.72; O 161: 0.51 1.24 -3.21; O 116: -3.18 -1.07 1.31; O 86: -0.82 -3.26 -1.46; O 109: -2.15 2.41 1.74; In 49: 3.01 1.88 1.16; O 73: 2.65 -2.64 -0.45; O 166: 3.76 0.80 -0.49", "O": "atom 179", "is": "a hydroxyl's O", "neighbours_(and_how_many_O_each_metal_has)": "In at 2.14 Å (6 O), In at 2.17 Å (6 O), In at 2.20 Å (5 O); H at 1.044 Å", "from_the_defect_Å": 1.04, "in_the_perfect_film": "In at 2.13 Å (5 O), In at 2.15 Å (6 O), In at 2.23 Å (6 O), In at 2.35 Å (6 O)", "moved_from_there_Å": 0.72, "initial-state_shift_in_r²SCAN_eV": 0.42, "of_which_the_change_from_the_perfect_film_eV": 0.39, "absorption_in_the_perfect_film": {"cross-section_in_Mb_at_every_0.5_eV_from_528_eV": {"r²SCAN, whole hole": "0.00 0.00 0.00 0.00 0.01 0.03 0.09 0.23 0.46 0.75 0.94 0.98 0.91 0.73 0.57 0.59 0.78 0.90 0.86 0.77 0.70 0.65 0.62 0.59 0.53 0.49 0.44 0.40 0.40 0.38 0.33 0.28 0.28 0.25 0.25 0.27 0.28 0.28 0.29 0.31 0.31", "r²SCAN, half a hole": "0.00 0.00 0.00 0.01 0.03 0.07 0.16 0.29 0.48 0.71 0.89 1.03 0.99 0.77 0.65 0.75 0.93 1.04 0.99 0.92 0.88 0.86 0.84 0.77 0.72 0.66 0.57 0.54 0.52 0.45 0.38 0.35 0.31 0.30 0.31 0.32 0.32 0.32 0.34 0.34 0.34", "LAK, whole hole": "0.00 0.00 0.00 0.00 0.01 0.03 0.09 0.23 0.46 0.73 0.90 0.95 0.90 0.73 0.59 0.60 0.77 0.87 0.82 0.72 0.67 0.63 0.60 0.56 0.51 0.47 0.43 0.39 0.39 0.38 0.33 0.29 0.27 0.25 0.25 0.27 0.27 0.27 0.28 0.30 0.31"}, "peaks_in_eV_(and_Mb)": {"r²SCAN, whole hole": "533.4 (0.98), 536.6 (0.90)", "r²SCAN, half a hole": "533.7 (1.04), 536.5 (1.04)", "LAK, whole hole": "533.5 (0.95), 536.5 (0.87)"}, "edge_eV": {"r²SCAN, whole hole": 531.56, "r²SCAN, half a hole": 531.38, "LAK, whole hole": 531.55}, "mean_energy_eV": {"r²SCAN, whole hole": 538.02, "r²SCAN, half a hole": 538.17, "LAK, whole hole": 538.02}}, "absorption_with_the_defect": {"cross-section_in_Mb_at_every_0.5_eV_from_528_eV": {"r²SCAN, whole hole": "0.00 0.00 0.00 0.00 0.00 0.00 0.00 0.02 0.05 0.12 0.26 0.44 0.64 0.68 0.60 0.54 0.47 0.49 0.60 0.66 0.68 0.72 0.76 0.90 1.18 1.46 1.54 1.27 0.92 0.71 0.60 0.53 0.46 0.40 0.33 0.28 0.25 0.25 0.26 0.27 0.27", "r²SCAN, half a hole": "0.00 0.00 0.00 0.00 0.00 0.01 0.02 0.04 0.09 0.17 0.29 0.46 0.61 0.65 0.62 0.53 0.46 0.53 0.58 0.62 0.66 0.64 0.59 0.64 0.74 0.92 1.13 1.41 1.78 1.72 1.27 0.90 0.70 0.57 0.45 0.36 0.34 0.34 0.33 0.32 0.33", "LAK, whole hole": "0.00 0.00 0.00 0.00 0.00 0.00 0.00 0.01 0.04 0.11 0.23 0.40 0.58 0.66 0.61 0.56 0.51 0.48 0.57 0.62 0.65 0.70 0.76 0.89 1.16 1.41 1.47 1.24 0.92 0.70 0.60 0.54 0.47 0.41 0.35 0.29 0.25 0.24 0.26 0.27 0.27"}, "peaks_in_eV_(and_Mb)": {"r²SCAN, whole hole": "534.3 (0.69), 540.8 (1.56)", "r²SCAN, half a hole": "534.4 (0.65), 538.1 (0.67), 542.2 (1.83)", "LAK, whole hole": "534.5 (0.66), 540.8 (1.48)"}, "edge_eV": {"r²SCAN, whole hole": 532.98, "r²SCAN, half a hole": 532.85, "LAK, whole hole": 533.07}, "mean_energy_eV": {"r²SCAN, whole hole": 539.83, "r²SCAN, half a hole": 540.37, "LAK, whole hole": 539.88}}, "change_from_the_perfect_film_eV": {"edge": {"r²SCAN, whole hole": 1.42, "r²SCAN, half a hole": 1.48, "LAK, whole hole": 1.52}, "mean energy": {"r²SCAN, whole hole": 1.81, "r²SCAN, half a hole": 2.2, "LAK, whole hole": 1.86}}, "run_times": ["r²SCAN ground state, with core levels and field gradients, in VASP, 2 runs (180 to 181 atoms): 620 to 667 s each on 16 vCPUs (AMD EPYC, Intel Xeon).", "r²SCAN single point with a core hole, and its absorption at that density, in VASP, 2 runs (180 to 181 atoms): 2,433 to 2,474 s each on 16 vCPUs (Intel Xeon).", "r²SCAN single point with half a core hole, and its absorption at that density, in VASP, 2 runs (180 to 181 atoms): 2,281 to 3,062 s each on 16 vCPUs (AMD EPYC, Intel Xeon).", "LAK single point with a core hole, and its absorption at that density, in VASP, 2 runs (180 to 181 atoms): 1,673 to 2,832 s each on 16 vCPUs (AMD EPYC).", "LAK ground state, with core levels and field gradients, in VASP, 2 runs (180 to 181 atoms): 871 to 4,996 s each on 16 vCPUs (AMD EPYC)."]}